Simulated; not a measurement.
{"formula": "Cr6GaAs", "space_group": "R-3", "property": "altermagnetism and spin splitting", "method": {"name": "r²SCAN", "program": "dft", "known_error": "Its classing of a given order agreed with a second analysis for all 137 antiferromagnets in our tests, so it is as sure as the calculated order and structure."}, "notes": ["The remaining notes are on the crystal's structure and ground state.", "r²SCAN puts the magnetic metals Cr, Fe and Co too low in energy beside many of their compounds, so one that has been made can seem unstable, most of all where that element is among its competing phases.", "r²SCAN can give a metal moments that are too large, or that the real one lacks, and can choose the wrong order.", "r²SCAN's large moments on Cr made several metals' volumes over 5% too large in our tests."], "structure": {"cell": {"a": 6.922, "c": 8.409}, "sites": [["Cr", "18f", 0.0008, 0.274, 0.7517], ["Ga", "3a", 0, 0, 0], ["As", "3b", 0, 0, 0.5]], "relaxed_in": "r²SCAN", "starting_structure": "a calculated one, made by putting other elements into a structure from the Materials Project or the Crystallography Open Database and relaxing it with the learned potential PET-OMat"}, "values": {"is_altermagnet": false, "largest_spin_moment_within_a_sphere_μB": 2.98}, "ground_state": {"method": "r²SCAN", "program": "dft", "energy_above_hull_meV_per_atom": 165, "magnetic_order": "antiferromagnetic"}, "notes_on_the_results": {"notes": ["In the calculated order, spins are opposed in all of the Cr–Cr pairs at 2.44 Å and in all at 2.49 Å. The real crystal's pattern can be another.", "It isn't an altermagnet, since an inversion takes one spin's atoms to the other's, which makes the two spins' bands the same at every k-point. None of the orders that were searched is one.", "The remaining notes are on the crystal's structure and ground state.", "The crystal's relaxation began in space group Pm-3 with 8 atoms in the primitive cell, and didn't keep that symmetry."]}}